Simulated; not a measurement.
{"formula": "KHf2N3", "space_group": "Cmcm", "property": "effective masses", "method": {"name": "r²SCAN without spin–orbit coupling or phonons, as the bare bands' conductivity masses, averaged over each edge's carriers at 300 K", "program": "The DFT code and BoltzTraP2 26.3.1", "known_error": "In our tests against HSE06 with spin–orbit coupling, r²SCAN's mean masses were 8% off for the electrons of 12 semiconductors and 13% off for the holes of nine, which were mostly too light."}, "notes": ["A carrier's mass is the harmonic mean over directions.", "The distance to the next band is the least at one k-point, among the states within 0.1 eV of the edge.", "Coordinates of k are in the reciprocal axes of the conventional cell.", "The remaining notes are on the crystal's structure and ground state.", "The gap in r²SCAN is typically 20 to 30% too narrow, by our tests."], "caution": "Some of these results are doubtful; see the notes after them.", "structure": {"cell": {"a": 11.034, "b": 7.636, "c": 4.452}, "sites": [["K", "4c", 0, 0.1184, 0.25], ["Hf", "8g", 0.1725, 0.647, 0.25], ["N", "4c", 0, 0.7176, 0.25], ["N", "8g", 0.2086, 0.3677, 0.25]], "relaxed_in": "r²SCAN", "starting_structure": "a calculated one, made by putting other elements into a structure from the Materials Project or the Crystallography Open Database and relaxing it with the learned potential PET-OMat"}, "values": {"electron_mass_mₑ": 0.31, "electron_masses_by_direction_mₑ": {"along b": 0.17, "along c": 0.26, "along a": 17}, "electron_density_of_states_mass_mₑ": 0.78, "effective_density_of_conduction_states_at_300_K_per_cm3": 1.7e+19, "conduction_bottom_at": "Γ", "distance_to_the_next_conduction_band_eV": 1.98, "hole_mass_mₑ": 1.2, "hole_masses_by_direction_mₑ": {"along c": 0.8, "along b": 1.4, "along a": 1.7}, "hole_density_of_states_mass_mₑ": 4.3, "effective_density_of_valence_states_at_300_K_per_cm3": 2.3e+20, "valence_top_at": "near k = (0, 0, 0.43)", "distance_to_the_next_valence_band_eV": 0.0}, "ground_state": {"method": "r²SCAN", "program": "dft", "energy_above_hull_meV_per_atom": 149, "magnetic_order": "none"}, "notes_on_the_results": {"notes": ["HSE06 puts the valence top at Γ, so the holes' masses may differ from these.", "With spin–orbit coupling the valence top is at Γ, so the holes' masses may differ from these.", "The remaining notes are on the crystal's structure and ground state.", "The crystal lies 149 meV per atom above another structure of this formula, one from our own calculations in space group P-3m1."]}, "run_times": {"this_property": ["r²SCAN single point with band energies, 2 runs (12 atoms, 54 k-points): 6 s (bands at 1 k-point) and 35 s (bands at 60 k-points) on 4 vCPUs.", "r²SCAN single point with band energies, 5 runs (12 atoms, 54 k-points): from 6 s (bands at 265 k-points) to 20 s (bands at 250 k-points) on 16 vCPUs, summing to 55 s.", "BoltzTraP2, band interpolation and Boltzmann transport (12 atoms, 4 bands, 801 irreducible k-points): 30 s on 4 vCPUs (AMD EPYC).", "Together these used 19 vCPU-minutes."]}}